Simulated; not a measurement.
{"series": "Ions by the loss of F from SnHₙF, in the gas", "what_changes": "the number of H ligands, n", "about": "These values are gathered from the members' own records, and the series may have further members that aren't given here. A pair of members is compared in the methods that have both. The methods disagree on it if two put it in opposite orders, each by more than any stated margin, and it's otherwise too close to tell if one is within that margin. Signs are counted likewise. A percentage is null where the mean size is within the margin. Agreement between methods doesn't show that they're right.", "quantities": [{"quantity": "the threshold at 0 K of dissociative attachment, with the electron on what is lost, in eV", "methods_and_checks": ["A threshold is the least energy that an electron has to bring for the parts at rest, with no barrier or resonance calculated, and a negative one means that the step gives out energy. Single points in PySCF, in a triple-zeta basis with diffuse functions (quadruple zeta for CCSD(T)), on ωB97X-D3(BJ) structures, with a shared spin–orbit shift and, unless the value is vertical, zero-point energy. A member may never have been made. Each ion has the lowest form that any start reached. Other isomers weren't searched for, and may lie lower. Thresholds of attachment aren't checked against measurements."], "members": [{"member": "e⁻ + SnF → Sn + F⁻", "note": "One determinant may give only part of the spin–orbit lowering of the free Sn, so thresholds that produce it may be too high.", "ωB97M-V": 1.59, "PBE0-D3(BJ)": 1.6, "r²SCAN-D4": 1.69, "B2GP-PLYP-D3(BJ)": 1.55, "CCSD(T)": 1.55}, {"member": "e⁻ + SnHF → SnH + F⁻", "ωB97M-V": 1.58, "PBE0-D3(BJ)": 1.58, "r²SCAN-D4": 1.66, "B2GP-PLYP-D3(BJ)": 1.55, "CCSD(T)": 1.6}, {"member": "e⁻ + SnH2F → SnH2 + F⁻", "ωB97M-V": 0.53, "PBE0-D3(BJ)": 0.62, "r²SCAN-D4": 0.78, "B2GP-PLYP-D3(BJ)": 0.48, "CCSD(T)": 0.51}, {"member": "e⁻ + SnH3F → SnH3 + F⁻", "ωB97M-V": 1.67, "PBE0-D3(BJ)": 1.65, "r²SCAN-D4": 1.68, "B2GP-PLYP-D3(BJ)": 1.64, "CCSD(T)": 1.71}], "agreement": {"margin": 0.05, "all methods": {"on_each_member's_sign": {"agree": 4, "disagree": 0}, "on_each_pair's_order": {"agree": 3, "disagree": 0, "too_close_to_tell": 3}}, "PBE0-D3(BJ) against ωB97M-V": {"on_each_member's_sign": {"agree": 4, "disagree": 0}, "on_each_pair's_order": {"agree": 4, "disagree": 0, "too_close_to_tell": 2}, "mean_difference": 0.02, "mean_absolute_difference_as_percent_of_the_mean_size": 2.2, "mean_absolute_difference_in_changes_between_members_as_percent_of_their_mean_size": 9.9}, "r²SCAN-D4 against ωB97M-V": {"on_each_member's_sign": {"agree": 4, "disagree": 0}, "on_each_pair's_order": {"agree": 3, "disagree": 0, "too_close_to_tell": 3}, "mean_difference": 0.11, "mean_absolute_difference_as_percent_of_the_mean_size": 8.2, "mean_absolute_difference_in_changes_between_members_as_percent_of_their_mean_size": 21.6}, "B2GP-PLYP-D3(BJ) against ωB97M-V": {"on_each_member's_sign": {"agree": 4, "disagree": 0}, "on_each_pair's_order": {"agree": 5, "disagree": 0, "too_close_to_tell": 1}, "mean_difference": -0.0375, "mean_absolute_difference_as_percent_of_the_mean_size": 2.8, "mean_absolute_difference_in_changes_between_members_as_percent_of_their_mean_size": 2.0}, "CCSD(T) against ωB97M-V": {"on_each_member's_sign": {"agree": 4, "disagree": 0}, "on_each_pair's_order": {"agree": 5, "disagree": 0, "too_close_to_tell": 1}, "mean_difference": 0.0, "mean_absolute_difference_as_percent_of_the_mean_size": 2.2, "mean_absolute_difference_in_changes_between_members_as_percent_of_their_mean_size": 8.2}}}, {"quantity": "the threshold at 0 K of dissociative ionisation, in eV", "methods_and_checks": ["A threshold is the least energy that an electron has to bring for the parts at rest, with no barrier or resonance calculated, and a negative one means that the step gives out energy. Single points in PySCF, in a triple-zeta basis with diffuse functions (quadruple zeta for CCSD(T)), on ωB97X-D3(BJ) structures, with a shared spin–orbit shift and, unless the value is vertical, zero-point energy. A member may never have been made. Each ion has the lowest form that any start reached. Other isomers weren't searched for, and may lie lower. The check that follows covers only the members that are marked as within it. On 16 measured thresholds of dissociative ionisation (of halomethanes, three hydrides and three carbonyls), ωB97M-V is off by a mean of 0.25 eV (2.1%), which passes the limit of 3% that was set beforehand, as do its trends."], "members": [{"member": "e⁻ + SnF → Sn⁺ + F + 2 e⁻", "ωB97M-V": 11.97, "PBE0-D3(BJ)": 11.97, "r²SCAN-D4": 12.23, "B2GP-PLYP-D3(BJ)": 11.96, "CCSD(T)": 12.03}, {"member": "e⁻ + SnHF → SnH⁺ + F + 2 e⁻", "ωB97M-V": 12.19, "PBE0-D3(BJ)": 12.16, "r²SCAN-D4": 12.41, "B2GP-PLYP-D3(BJ)": 12.17, "CCSD(T)": 12.25}, {"member": "e⁻ + SnH2F → SnH2⁺ (as loosely held pieces) + F + 2 e⁻", "note": "SnH2⁺ has 2 stretched or broken Sn–H bonds (2.47 Å) and 1 new H–H contact at a bonding distance (0.76 Å). Without the long bonds, its pieces are Sn (Hirshfeld charge +0.86) and H2 (Hirshfeld charge +0.14). So this value isn't comparable with an intact ion's.", "ωB97M-V": 11.59, "PBE0-D3(BJ)": 11.59, "r²SCAN-D4": 11.88, "B2GP-PLYP-D3(BJ)": 11.45, "CCSD(T)": 11.6}, {"member": "e⁻ + SnH3F → SnH3⁺ + F + 2 e⁻", "ωB97M-V": 12.57, "PBE0-D3(BJ)": 12.5, "r²SCAN-D4": 12.71, "B2GP-PLYP-D3(BJ)": 12.56, "CCSD(T)": 12.67}], "agreement": {"margin": 0.05, "all methods": {"on_each_member's_sign": {"agree": 4, "disagree": 0}, "on_each_pair's_order": {"agree": 6, "disagree": 0}}, "PBE0-D3(BJ) against ωB97M-V": {"on_each_member's_sign": {"agree": 4, "disagree": 0}, "on_each_pair's_order": {"agree": 6, "disagree": 0}, "mean_difference": -0.025, "mean_absolute_difference_as_percent_of_the_mean_size": 0.2, "mean_absolute_difference_in_changes_between_members_as_percent_of_their_mean_size": 7.6}, "r²SCAN-D4 against ωB97M-V": {"on_each_member's_sign": {"agree": 4, "disagree": 0}, "on_each_pair's_order": {"agree": 6, "disagree": 0}, "mean_difference": 0.228, "mean_absolute_difference_as_percent_of_the_mean_size": 1.9, "mean_absolute_difference_in_changes_between_members_as_percent_of_their_mean_size": 15.5}, "B2GP-PLYP-D3(BJ) against ωB97M-V": {"on_each_member's_sign": {"agree": 4, "disagree": 0}, "on_each_pair's_order": {"agree": 6, "disagree": 0}, "mean_difference": -0.045, "mean_absolute_difference_as_percent_of_the_mean_size": 0.4, "mean_absolute_difference_in_changes_between_members_as_percent_of_their_mean_size": 12.7}, "CCSD(T) against ωB97M-V": {"on_each_member's_sign": {"agree": 4, "disagree": 0}, "on_each_pair's_order": {"agree": 6, "disagree": 0}, "mean_difference": 0.0575, "mean_absolute_difference_as_percent_of_the_mean_size": 0.5, "mean_absolute_difference_in_changes_between_members_as_percent_of_their_mean_size": 8.5}}}, {"quantity": "the threshold at 0 K of dissociative attachment, with the electron on what remains, in eV", "methods_and_checks": ["A threshold is the least energy that an electron has to bring for the parts at rest, with no barrier or resonance calculated, and a negative one means that the step gives out energy. Single points in PySCF, in a triple-zeta basis with diffuse functions (quadruple zeta for CCSD(T)), on ωB97X-D3(BJ) structures, with a shared spin–orbit shift and, unless the value is vertical, zero-point energy. A member may never have been made. Each ion has the lowest form that any start reached. Other isomers weren't searched for, and may lie lower. Thresholds of attachment aren't checked against measurements."], "members": [{"member": "e⁻ + SnF → Sn⁻ + F", "ωB97M-V": 3.81, "PBE0-D3(BJ)": 3.57, "r²SCAN-D4": 3.62, "B2GP-PLYP-D3(BJ)": 3.78, "CCSD(T)": 3.66}, {"member": "e⁻ + SnHF → SnH⁻ + F", "ωB97M-V": 3.84, "PBE0-D3(BJ)": 3.59, "r²SCAN-D4": 3.63, "B2GP-PLYP-D3(BJ)": 3.82, "CCSD(T)": 3.77}, {"member": "e⁻ + SnH2F → SnH2⁻ + F", "ωB97M-V": 2.73, "PBE0-D3(BJ)": 2.61, "r²SCAN-D4": 2.72, "B2GP-PLYP-D3(BJ)": 2.72, "CCSD(T)": 2.68}, {"member": "e⁻ + SnH3F → SnH3⁻ + F", "ωB97M-V": 3.15, "PBE0-D3(BJ)": 3.04, "r²SCAN-D4": 3.12, "B2GP-PLYP-D3(BJ)": 3.18, "CCSD(T)": 3.16}], "agreement": {"margin": 0.05, "all methods": {"on_each_member's_sign": {"agree": 4, "disagree": 0}, "on_each_pair's_order": {"agree": 5, "disagree": 0, "too_close_to_tell": 1}}, "PBE0-D3(BJ) against ωB97M-V": {"on_each_member's_sign": {"agree": 4, "disagree": 0}, "on_each_pair's_order": {"agree": 5, "disagree": 0, "too_close_to_tell": 1}, "mean_difference": -0.18, "mean_absolute_difference_as_percent_of_the_mean_size": 5.3, "mean_absolute_difference_in_changes_between_members_as_percent_of_their_mean_size": 13.5}, "r²SCAN-D4 against ωB97M-V": {"on_each_member's_sign": {"agree": 4, "disagree": 0}, "on_each_pair's_order": {"agree": 5, "disagree": 0, "too_close_to_tell": 1}, "mean_difference": -0.11, "mean_absolute_difference_as_percent_of_the_mean_size": 3.3, "mean_absolute_difference_in_changes_between_members_as_percent_of_their_mean_size": 19.0}, "B2GP-PLYP-D3(BJ) against ωB97M-V": {"on_each_member's_sign": {"agree": 4, "disagree": 0}, "on_each_pair's_order": {"agree": 5, "disagree": 0, "too_close_to_tell": 1}, "mean_difference": -0.0075, "mean_absolute_difference_as_percent_of_the_mean_size": 0.7, "mean_absolute_difference_in_changes_between_members_as_percent_of_their_mean_size": 4.8}, "CCSD(T) against ωB97M-V": {"on_each_member's_sign": {"agree": 4, "disagree": 0}, "on_each_pair's_order": {"agree": 5, "disagree": 0, "too_close_to_tell": 1}, "mean_difference": -0.065, "mean_absolute_difference_as_percent_of_the_mean_size": 2.1, "mean_absolute_difference_in_changes_between_members_as_percent_of_their_mean_size": 12.5}}}]}